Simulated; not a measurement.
{"formula": "LaOBr", "space_group": "P4/nmm", "property": "the gap in a hybrid that is tuned to an exact condition in this crystal", "method": {"name": "an optimally tuned hybrid, starting from the crystal as relaxed in r²SCAN", "program": "Our DFT code; Quantum ESPRESSO 7.5 and the patched development version 8.0dev_s227 for the tuning; Wannier90 4.0.3", "run_in": "an optimally tuned hybrid with spin–orbit coupling", "in_general": "It is a PBE-based variant of Wing et al.'s hybrid (arXiv:2012.03278). Exact exchange has a share 1/ε∞ at long range. At short range it is tuned until removing an electron from a valence Wannier function costs its level's depth. Elements beyond Ni bring spin–orbit coupling. On 16 simple solids' measured cells, ours missed measured gaps by 0.13 eV on average, 0.4 at worst, allowing for omitted zero-point motion. Quantum ESPRESSO gives the energies, Wannier90 the function, pydefect the images' term and our DFT code the bands. Our own scripts find the share and the function's level and spread, and take spin–orbit coupling and off-mesh edges from a simpler hybrid.", "caveats": ["With r²SCAN's permittivity in place of a hybrid's, this version's gaps lay 0.1 eV under the published method's on average in 16 solids, and 0.3 eV under at most."]}, "notes": ["The crystal as relaxed in r²SCAN was calculated, with no atom moved, in a hybrid based on PBE whose share of exact exchange changes smoothly with the distance between electrons, from one value to another, and is half-way at 1.3 Å. That distance, set by a range parameter of 0.2 per bohr, is held fixed. Quantum ESPRESSO and Wannier90 tuned the share, and our DFT code gave the bands.", "This is the gap of a rigid lattice. Zero-point motion narrows MgO's by 0.5 eV and LiF's by 1.2 (Miglio et al., arXiv:2011.12765; Engel et al., arXiv:2205.04265)."], "caution": "Some of these results are doubtful; see the notes after them.", "values": {"band_gap_by_the_optimally_tuned_hybrid_in_eV": 6.47, "excess_of_the_least_direct_gap_over_the_band_gap_by_the_optimally_tuned_hybrid_in_eV": 0, "tuned_share_of_exact_exchange_at_short_range_in_%": 42.9, "spread_of_the_Wannier_function_that_it's_tuned_on_in_Å²": 2.01}, "structure": {"origin_choice": 2, "cell": {"a": 4.142, "c": 7.647}, "sites": [["La", "2c", 0.25, 0.25, 0.1572], ["O", "2a", 0.75, 0.25, 0], ["Br", "2c", 0.25, 0.25, 0.6427]], "relaxed_in": "r²SCAN", "starting_structure": "a measured one from the Crystallography Open Database"}, "notes_on_the_results": {"notes": ["At long range the share is 23.3%, the inverse of the electronic permittivity, which by perturbation theory in r²SCAN is 4.30, the mean of the principal values 4.09, 4.40 and 4.40.", "The share at short range was tuned on a Wannier function of the topmost isolated valence bands (6 per formula unit). Of the functions nearest to Br, which make up 74% of the levels near the valence top, it had the highest mean level in a first trial. Its centre is at Br, and its spread is 2.01 Å².", "In exact theory, taking an electron out of the highest filled level costs just that level's depth. A solid's bands are too spread out to show whether a hybrid obeys this, so it is asked of the function. In a cell of 24 atoms, with 0.60 eV added for the hole's periodic images, taking the electron out cost 0.32 eV more than the depth at a share of 29%, and within 0.01 eV of the depth at a share of 43%. A straight line through those gives the tuned share, 42.9%. An error of a tenth in the images' term would move that by 2.6 points.", "Band gap in the tuned hybrid, with spin–orbit coupling: 6.47 eV, direct, at Γ. Without the coupling the band gap is 6.65 eV.", "This crystal may have f levels at a band edge. None of the solids behind this hybrid's stated error does, so its error here may be larger."]}, "run_times": {"this_calculation": ["Our DFT code, r²SCAN DFPT permittivity and Born charges with their ground state (6 atoms, 64 k-points, further k-points of its own for the field's response): 14 s on 4 vCPUs (Intel Xeon).", "pydefect, image-charge correction: 2 s on 4 vCPUs (Intel Xeon).", "Our DFT code, PBE-based global hybrid single point with band energies (6 atoms, 75 k-points, bands at 2 k-points): 47 s on 16 vCPUs (Intel Xeon).", "Our DFT code, range-separated hybrid single point (6 atoms, 75 k-points): 26 s on 16 vCPUs (Intel Xeon).", "Our DFT code, r²SCAN+SOC single point with band energies (6 atoms, 75 k-points, with a search for the band edges over many further k-points): 12 s on 16 vCPUs (Intel Xeon).", "Our DFT code, PBE-based global hybrid+SOC single point (6 atoms, 75 k-points): 1.8 min on 16 vCPUs (Intel Xeon)."]}}